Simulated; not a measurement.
{"formula": "GaS", "space_group": "P6_3/mmc", "property": "the electronic permittivity and Born charges in a chosen functional, on the same structure", "method": {"name": "the electrons' response, starting from the crystal as relaxed in r²SCAN+rVV10", "program": "our DFT code", "settings": {"functional": "r2scan"}, "run_in": "r²SCAN", "as_run": ["Our DFT code calculated the response to a field by perturbation theory in r²SCAN, on the structure from r²SCAN+rVV10."], "by_quantity": ["birefringence: r²SCAN, on the structure from r²SCAN+rVV10, of the electrons alone, at long wavelengths; in size", "electronic permittivity: r²SCAN, on the structure from r²SCAN+rVV10", "refractive index: r²SCAN, on the structure from r²SCAN+rVV10, of the electrons alone, at long wavelengths"], "in_general": "Perturbation theory in the chosen functional, with no U, gives the electrons' response to a uniform field, with local fields and exchange and correlation. The structure and magnetic order stay the ground state's, so a difference between functionals is the electrons' alone. Against about 20 crystals' measurements, the mean permittivity in PBEsol was typically 10% high, in r²SCAN 4% high and in HSE06 2% off, more at narrow gaps. Our DFT code, or in a repeat VASP, gives the permittivity and the Born charges, and our own scripts impose the crystal's symmetry and the charges' sum rule, and take square roots for the indices."}, "notes": ["Our DFT code calculated the response to a field by perturbation theory in r²SCAN, on the structure from r²SCAN+rVV10."], "values": {"electronic_permittivity_in_r²SCAN": 5.86, "refractive_index_in_r²SCAN": 2.421, "birefringence_in_r²SCAN": 0.325}, "structure": {"cell": {"a": 3.579, "c": 15.565}, "sites": [["Ga", "4f", "1/3", "2/3", 0.1717], ["S", "4f", "1/3", "2/3", 0.6029]], "relaxed_in": "r²SCAN+rVV10", "starting_structure": "a measured one from the Crystallography Open Database"}, "notes_on_the_results": {"notes": ["Electronic permittivity ε∞, with the ions held: 6.37 in the plane of a and b and 4.84 along c, with a mean of 5.86. Well below the gap and above the vibrations, the mean gives a refractive index of 2.421, and the birefringence is 0.325, with the lower index for a field along c.", "Born charges in e, as means over directions: Ga +1.83 (principal values +0.97, +2.25 and +2.25), S −1.83 (principal values −2.25, −2.25 and −0.97)."]}, "run_times": {"this_calculation": ["Our DFT code, r²SCAN single point (8 atoms, 128 k-points): 4 s on 4 vCPUs (Intel Xeon).", "Our DFT code, r²SCAN DFPT permittivity and Born charges with their ground state (8 atoms, 128 k-points, 128-point k-mesh for the field's response in a reduced basis): 49 s on 16 vCPUs (Intel Xeon).", "Together these used 13 vCPU-minutes."]}}